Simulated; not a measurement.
{"what": "The passage of one Sb atom through monolayer 1H-TaS₂ with no defect.", "series": ["Metals through monolayer 1H-TaS₂ with no defect (the metal changes)", "Sb through openings in monolayer 1H-TaS₂ (the opening changes)", "Sb through sheets with no defect (the sheet changes)"], "method": "Plane-wave PAW DFT in our DFT code, with a smooth cutoff about 330 eV, Gaussian smearing of 0.1 eV, a dipole correction and a search for lower electronic states at each minimum and top. Structures, and every value that names no other method, are from rev-vdW-DF2 on a shifted 2×2 k-mesh, at its own lattice constant. The values of r²SCAN+rVV10, RPBE are single points at those structures, and not their own minima or saddles. RPBE has no dispersion. In our tests r²SCAN+rVV10 made cells of this sheet magnetic with no guest, which is probably false and makes that method's values noisy. Each value under energies includes the change that rev-vdW-DF2 gave on a shifted 4×4 k-mesh. The periodic cell is neutral, with one guest, and the sheet free-standing, with no substrate, metal film or field. Energies are static, with no zero-point or thermal terms, and with collinear spin and no spin–orbit coupling.", "search": "The learned potential PET-MAD-S 1.6 proposed the structures: it dropped the atom on up to ten spots of each face (or of one, where they're alike) and put it at 16 random places in the sheet, all within 2.5 Å of the cell's middle, and relaxed 7 ways through, of which 3 had their minima relaxed in DFT. The minima and tops given here were then relaxed in rev-vdW-DF2, with every atom free and the cell fixed, the tops by a climbing elastic band. The atom was also dropped on any of the usual sites that those lacked in rev-vdW-DF2 itself. The path is the lowest over all those hops, which may be joined through copies by symmetry. Hops that looked far lower than the highest weren't climbed. No path was tried on which the atom stays behind in place of one of the sheet's, so a lower route may exist.", "lab_check": "The barriers are unchecked, as we found no measured one for a metal's passage through a known opening. Against related measurements, mostly on supported sheets or bulk crystals, r²SCAN+rVV10 missed two of our marks. Taking a top under the free atom's energy plus 0.3 eV as passable, it gave 4 of 5 reported outcomes (3 of them inferred with DFT's help), but not the only one that was blocked, Au at bilayer silica. For K on graphene it gave a binding 46% (0.46 eV) stronger, and a height just over 7% lower, than those on graphite, against marks of 25% and 7%. It met our marks on 6 bond lengths in graphene's holes (1.2% off on average; 4 are EXAFS fits of N-doped carbon powders) and on adatoms' sites and magnetism (5 of 6 right, but not Co's site).", "known_errors": "The search can miss a lower path or minimum. A second one, with other random starts and twice the effort, moved 5 of 58 random cases' barriers by over 0.1 eV: one down by 0.4 eV (53%), and four up by 8 to 14%. Another learned potential led DFT to a barrier over 0.1 eV lower in 2 of 27 (by 4 to 5%), and to such a deeper minimum in 1 of 28 (by 7% of its binding). Cells about twice as large moved 10 barriers by 0.05 eV on average (1.5% of their mean, but 45% of the smallest), and their binding energies by up to 7%, though the cases that depend most on the k-mesh weren't among them. In 4 cases VASP, on the same structures, differed by up to 0.02 eV in the barrier (at most 8%) and up to 0.13 eV in the binding energy (29% of that one).", "definitions": "A minimum counts if the guest has pulled none of the sheet's atoms from its place, or else only where no other was found. A landing is the lowest such one that an atom dropped from that side relaxed into, which can lie within the sheet, or at which the proposed paths stopped at over 2.1 Å from the middle on that side, if the way from there has the same top. A barrier is the path's top over that landing, so it leaves out the energy to get away again afterwards. The binding energy is the free atom's and the empty sheet's, less that of the deepest minimum that counts, which needn't lie on the path. A height is over the sheet's middle plane, as that lies about the atom. The solid metal is rhombohedral Sb.", "empty_sheet": {"cell": "Ta16S32", "unstrained_lattice_constant_A": 3.325, "faces_are_alike": true, "widest_straight_channel_radius_to_the_nuclei_A": 1.92, "cell_moment_muB": {"rev-vdW-DF2": 0.0, "r²SCAN+rVV10": 0.02, "RPBE": 0.05}, "work_function_of_the_upper_face_eV": 6.12}, "free_atom_moment_muB": {"rev-vdW-DF2": 3.0, "r²SCAN+rVV10": 3.0, "RPBE": 3.0}, "energies": {"barrier_from_above_eV": {"rev-vdW-DF2": 4.98, "r²SCAN+rVV10": 5.12, "RPBE": 4.99}, "binding_energy_eV": {"rev-vdW-DF2": 2.46, "r²SCAN+rVV10": 1.81, "RPBE": 1.57}, "top_over_the_free_atom_eV": {"rev-vdW-DF2": 2.52, "r²SCAN+rVV10": 3.31, "RPBE": 3.42}, "deepest_minimum_over_the_solid_metal_eV": {"rev-vdW-DF2": 0.46}, "top_over_the_solid_metal_eV": {"rev-vdW-DF2": 5.44}}, "agreement": {"barrier_from_above": "The 3 functionals span 0.14 eV (3% of rev-vdW-DF2's value), and agree on the sign.", "binding_energy": "The 3 functionals span 0.89 eV (36% of rev-vdW-DF2's value), and agree on the sign.", "top_over_the_free_atom": "The 3 functionals span 0.90 eV (36% of rev-vdW-DF2's value), and agree on the sign."}, "rates": {"about": "log₁₀ of the passages a second of an atom at the upper landing, by Arrhenius's law with an assumed, and not calculated, attempt frequency of 10¹³ per second. It leaves out getting away on the far side, and the atom's leaving by easier ways.", "at_100_C": {"rev-vdW-DF2": -54.3, "r²SCAN+rVV10": -56.2, "RPBE": -54.4, "spread_in_decades": 1.9}, "at_400_C": {"rev-vdW-DF2": -24.3, "r²SCAN+rVV10": -25.3, "RPBE": -24.4, "spread_in_decades": 1.0}}, "landing_from_above": {"height_A": 3.01, "nearest_neighbours_A": {"S": [2.53, 2.53, 2.55], "Ta": [3.0]}, "guest_hirshfeld_moment_muB": 0.0, "guest_bader_charge_e": 0.95, "largest_move_of_a_sheet_atom_A": 0.16, "cell_moment_muB": {"rev-vdW-DF2": 0.0, "r²SCAN+rVV10": 1.15, "RPBE": 0.0}, "work_function_of_the_upper_face_eV": 5.31}, "top_of_the_path": {"height_A": 0.87, "nearest_neighbours_A": {"S": [2.38, 2.57], "Ta": [2.7, 2.83, 3.17]}, "guest_hirshfeld_moment_muB": 0.0, "guest_bader_charge_e": 0.54, "sheet_bonds_opened": ["S–Ta from 2.48 to 3.16 Å", "S–Ta from 2.48 to 4.40 Å", "S–Ta from 2.48 to 4.08 Å", "S–Ta from 2.47 to 4.30 Å", "S–Ta from 2.48 to 3.83 Å"], "sheet_bonds_made": ["S–Ta from 4.15 to 2.41 Å"], "largest_move_of_a_sheet_atom_A": 1.84, "cell_moment_muB": {"rev-vdW-DF2": 0.0, "r²SCAN+rVV10": 1.13, "RPBE": 0.0}, "work_function_of_the_upper_face_eV": 5.68, "energy_of_bending_the_sheet_alone_eV": 6.45}, "path": {"about": "From above to below, in rev-vdW-DF2, without the finer mesh. Energies count from the landing from above, and the images' include the smearing's entropy.", "steps": [{"minimum_eV": 0.0, "height_A": 3.01, "nearest_neighbours_A": {"S": [2.53, 2.53, 2.55], "Ta": [3.0]}}, {"hop": "not climbed, as it looked far lower than the highest"}, {"minimum_eV": 1.86, "height_A": 2.25, "nearest_neighbours_A": {"S": [2.38], "Ta": [2.97, 3.0, 3.29]}}, {"hop": "climbed", "top_eV": 5.04, "images_height_A": [2.25, 2.46, 2.42, 1.86, 1.4, 0.87, 0.33, -0.47, -0.96], "images_eV": [1.85, 2.07, 2.52, 3.98, 4.9, 5.04, 4.12, 3.69, 3.62], "images_cell_moment_muB": [0, 0, 0, 0, 0, 0, 0, 0, 0]}, {"minimum_eV": 3.62, "height_A": -0.96, "nearest_neighbours_A": {"S": [2.39, 2.4], "Ta": [2.77, 2.86, 2.87]}}, {"hop": "climbed", "top_eV": 3.75, "images_height_A": [-0.96, -1.07, -1.27, -1.78, -2.29, -2.67, -2.91, -3.01], "images_eV": [3.62, 3.73, 3.4, 2.96, 2.54, 1.71, 0.48, 0.03], "images_cell_moment_muB": [0, 0, 0, 0, 0, 0, 0, 0]}, {"minimum_eV": 0.0, "height_A": -3.01, "nearest_neighbours_A": {"S": [2.53, 2.53, 2.55], "Ta": [3.0]}}], "higher_paths_tops_eV": [5.36, 5.43]}, "structures": {"about": "Cartesian positions in Å, from rev-vdW-DF2, of the guest and of 24 of the sheet's atoms about its way.", "cell": [[13.302, 0.0, 0.0], [-6.651, 11.52, 0.0], [0.0, 0.0, 17.0]], "empty": ["Ta 0.00 1.92 0.00", "S 1.66 0.96 1.57", "S 1.66 0.96 -1.57", "Ta -1.66 4.79 0.00", "S 0.00 3.84 1.57", "S 0.00 3.84 -1.57", "Ta 1.66 -0.96 0.00", "S 3.32 -1.92 1.56", "Ta 3.31 1.92 0.00", "Ta 1.65 4.79 0.00", "S -4.99 0.96 1.57", "S -4.99 0.96 -1.57", "Ta -4.98 -0.96 0.00", "S -3.33 -1.92 1.57", "S -3.33 -1.92 -1.57", "Ta -3.33 1.92 0.00", "S -1.66 0.96 1.57", "S -1.66 0.96 -1.57", "S -3.32 3.84 1.57", "S -3.32 3.84 -1.57", "Ta -0.01 -3.83 0.00", "Ta -1.67 -0.96 0.00", "S 0.00 -1.92 1.57", "S 0.00 -1.92 -1.57"], "landing_from_above": ["Sb 0.00 1.90 3.07", "Ta 0.00 1.93 0.07", "S 1.79 0.89 1.59", "S 1.65 0.97 -1.49", "Ta -1.70 4.79 0.00", "S 0.00 3.99 1.61", "S 0.00 3.81 -1.51", "Ta 1.64 -1.02 0.00", "S 3.33 -1.94 1.57", "Ta 3.36 1.98 0.00", "Ta 1.70 4.79 0.00", "S -5.01 0.96 1.55", "S -4.99 0.96 -1.57", "Ta -4.96 -0.96 -0.01", "S -3.33 -1.94 1.57", "S -3.32 -1.91 -1.59", "Ta -3.36 1.98 0.00", "S -1.79 0.89 1.59", "S -1.65 0.97 -1.49", "S -3.36 3.86 1.58", "S -3.32 3.84 -1.58", "Ta 0.00 -3.84 -0.02", "Ta -1.64 -1.02 0.00", "S 0.00 -1.95 1.58", "S 0.00 -1.92 -1.59"], "top_of_the_path": ["Sb -1.21 1.77 1.30", "Ta 1.45 2.16 1.11", "S 1.74 0.48 2.55", "S 1.66 1.00 -0.96", "Ta -1.62 4.91 0.00", "S 0.17 4.22 1.83", "S -0.01 3.62 -1.29", "Ta 1.66 -1.06 0.38", "S 3.49 -1.95 1.61", "Ta 3.72 2.17 -0.86", "Ta 1.59 5.01 -0.17", "S -5.08 1.02 1.38", "S -5.00 0.96 -1.78", "Ta -5.08 -0.94 -0.13", "S -3.67 -2.08 1.55", "S -3.31 -1.87 -1.52", "Ta -3.58 2.13 -0.20", "S -2.07 -0.06 2.56", "S -1.75 0.78 -1.01", "S -3.45 3.99 1.45", "S -3.29 3.96 -1.69", "Ta -0.05 -3.86 -0.01", "Ta -1.75 -1.21 0.36", "S 0.04 -2.15 1.80", "S 0.00 -1.79 -1.31"]}, "run_times": ["relaxation with rev-vdW-DF2 in our DFT code (3 atoms): 9 s on 8 vCPUs (AMD EPYC).", "starting structures, relaxed by the learned potential PET-MAD-S 1.6 (48 atoms): 29 s on 4 vCPUs (AMD EPYC).", "rev-vdW-DF2 relaxations in our DFT code, with searches for lower electronic states, 11 runs (48 to 49 atoms): 63 to 317 s each on 16 vCPUs (AMD EPYC).", "a search for resting places and paths, by the learned potential PET-MAD-S 1.6 (49 atoms): 764 s on 8 vCPUs (AMD EPYC).", "rev-vdW-DF2 climbing elastic band in our DFT code, with a search for lower electronic states at its top, 4 runs (49 atoms): 455 to 600 s each on 16 vCPUs (AMD EPYC).", "single points in our DFT code, with searches for lower electronic states, by rev-vdW-DF2, r²SCAN+rVV10, RPBE, 4 runs (1 to 49 atoms): 43 to 1,253 s each on 16 vCPUs (AMD EPYC).", "single points in our DFT code, with searches for lower electronic states, by rev-vdW-DF2 (48 atoms): 130 s on 16 vCPUs (Intel Xeon).", "rev-vdW-DF2 relaxation of the solid metal in our DFT code (2 atoms): 15 s on 8 vCPUs (AMD EPYC)."]}